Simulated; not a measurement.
{"formula": "MgZrIr", "space_group": "Pnma", "property": "optical response and colour of a metal", "method": {"name": "r²SCAN", "program": "dft", "known_error": "In our tests on 21 metals, its reflectance near 633 nm missed the measured one by 4 percentage points in the median, but by 19 to 28 in copper, TiN and AuAl₂, and in an earlier test by 38 in VN."}, "notes": ["The spectrum is that of independent particles, without local fields or spin–orbit coupling. The free electrons' damping isn't calculated, but taken as 0.1 eV. The transitions between bands are smeared by 0.1 eV, and their lifetimes, which would smooth peaks and dips, are left out.", "A reflectance is a flat surface's at normal incidence, and the colour is that of its mirror reflection in daylight. They and ε are means over polarisations. The film is free-standing and has that mean ε, and the sunlight is AM1.5G. The sphere is far smaller than the wavelength, and a value for a range is a mean over photon energy.", "The lowest plasmon is taken as the first energy at which ε₁ rises through zero with an ε₂ under 2, or under 5 if that zero is sharp. The strongest peak of energy loss can lie far higher. Over 8 eV ε₁ often grazes zero, so the plasmon can be many eV wide, and another zero could have counted. Its energy hasn't been tested against measurement."], "structure": {"cell": {"a": 5.61, "b": 4.713, "c": 8.23}, "sites": [["Mg", "4c", 0.0107, 0.25, 0.2263], ["Zr", "4c", 0.1812, 0.25, 0.5893], ["Ir", "4c", 0.2031, 0.25, 0.9306]], "relaxed_in": "r²SCAN", "starting_structure": "a guess, made by putting other elements into another crystal's structure, and relaxing or resizing it with learned potentials"}, "values": {"unscreened_plasma_energy_of_free_electrons_eV": 3.95, "least_unscreened_plasma_energy_over_polarisations_eV": 3.35, "polarisation_of_plasmon_and_onset": "along c", "lowest_plasmon_eV": 14.96, "interband_onset_eV": null, "reflectance_percent": {"450 nm": 47, "550 nm": 51, "633 nm": 49, "650 nm": 50}, "permittivity_at_633_nm": {"ε1": 5.0, "ε2": 20}, "interband_ε2": {"0.5 eV": 55, "0.75 eV": 27, "1 eV": 22, "1.25 eV": 21, "1.5 eV": 20, "2 eV": 20, "3 eV": 14, "5 eV": 12}, "colour_CIELAB": {"L*": 76, "a*": 0, "b*": 3, "C*": 3}, "sunlight_absorbed_by_an_opaque_piece_percent": 46, "daylight_through_a_10_nm_film_percent": 24, "width_of_hyperbolic_range_eV": 0.0, "absorption_of_a_small_sphere_in_water_um2_per_um3": {"400 to 700 nm": 14, "700 to 1350 nm": 6.1}, "mean_interband_ε2_from_800_to_2500_nm": 26}, "ground_state": {"method": "r²SCAN", "program": "dft", "energy_above_hull_meV_per_atom": 0, "magnetic_order": "none"}, "notes_on_the_results": {"notes": ["The free electrons' plasma energy is 3.95 eV (4.2 along a, 3.3 along b and 4.3 along c). The plasmon is given for light polarised along c, where the crystal conducts best. That polarisation's ε₁ first rises through zero at 1.90 eV, but with an ε₂ of 14 that is too damped to count as a plasmon. The lowest zero that is sharp, or has little loss, is the plasmon at 14.96 eV.", "For light polarised along c, the ε₂ of the transitions between bands is already over 1 at 0.3 eV, the lowest energy that is looked at, so no onset is given. A clear window, in which it stays under 1 just above the plasmon, is looked for only where the plasmon lies under 5 eV.", "At 633 nm, depending on the polarisation, it reflects 56% along a, 46% along b and 46% along c, a contrast of 9 points by the unrounded values.", "The absorption of a small sphere of it in water has no strong, clear peak between 0.5 and 5 eV, but rises to 41 μm² per μm³ by 5 eV. The sphere's plasmon needs ε₁ near −3.5 and a small ε₂.", "From 3.53 eV to 5.11 eV, ε₁ is negative for one polarisation and positive for another, and that is the widest of several such stretches. But to count as hyperbolic it has to be larger in size than ε₂ in both, and no such range is 0.05 eV wide. Within that stretch it comes nearest at 4.15 eV, where ε is −3.0 + 13i along a, 2.6 + 11i along b and 1.1 + 13i along c."]}, "run_times": {"this_property": ["r²SCAN single point with independent-particle optics (12 atoms, 280 k-points, 140-point k-mesh for the optics, 184 bands, k·p interpolation between the k-points): 2.0 min on 4 vCPUs (AMD EPYC)."]}}